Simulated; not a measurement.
{"step": "SiI3* → SiI2* + I*", "face": "C49-TiSi₂(021)", "about": "Part of a network of reactions for the thermal atomic layer deposition of TiSi2 on itself. The slab was cut from the crystal at rev-vdW-DF2's lattice (a = 3.537, b = 13.585, c = 3.572 Å), and is 8.6 Å thick, with its lowest 56% of atoms held and Si outermost. In rev-vdW-DF2 it had the lowest surface energy, by only 0.1%, of 34 endings of 9 low-index faces that aren't polar, each in its smallest cell, at chemical potentials midway between those of the film's equilibria with its two neighbouring solids. In rev-vdW-DF2's tests of this slab with Cl, CO and an adatom, a finer k-mesh than the energies' moved an energy of adsorption by up to 0.010 eV (0.7%), a wider cell (where the site was the same) by 0.01 eV (0.8%), and more held layers by 0.04 eV (3.3%), where the percentages are of those energies' mean size. By rev-vdW-DF2's static energies this ending would take up more Si even at the film's Si-poor limit, so a lone fragment here binds to a face that would probably be partly covered. The solid TiSi2 of a cycle's reactions is the usual form, against which this one's static energy is -0.015 eV an atom in rev-vdW-DF2. The film is taken to be this form of the crystal, though it may grow in another, or be amorphous.", "method": "Plane-wave PAW DFT in our DFT code. rev-vdW-DF2 made the structures and vibrations, from starts that learned potentials proposed, and r²SCAN+rVV10, optB88-vdW and RPBE are single points on those structures. optB88-vdW is close kin to rev-vdW-DF2, so their agreement shows little, and RPBE has no dispersion, so it binds large fragments too weakly. A star marks what is adsorbed. Each fragment is alone in its cell on a clean face, where a film that grows is crowded and rough. Energies are electronic, with no zero-point energy unless they say so. The slab is Ti30Si60, with its lowest 50 atoms held, in a cell of 1.36 nm² by 25 Å, with a dipole correction. Its k-mesh is 2×2 shifted for structures and 3×3 for energies, which are extrapolated from a Gaussian smearing of 0.2 eV. Each energy had a search for lower electronic states. rev-vdW-DF2's also tested for a magnet, and the other methods have spin only where it found one. Wavenumbers are with the slab held still, so by the reduced mass the stretch of a bond to one of its atoms is too low, by up to about half where that atom is much the lighter. Reactants and products are each at their lowest found, and apart, from runs that aren't among those timed here. Atoms count as bonded within 1.22 times the sum of their covalent radii plus 0.1 Å, and hollows of different stacking aren't told apart.", "search": "The learned potential PET-MAD began 18 scans and 40 guesses with the bonds half made, and refined the lowest, which it also tried at 24 other places. Another learned potential climbed from 32 copies of the lowest tops. DFT tried 1 of the lowest paths, and a lower one may exist. Moves between sites and conformers are taken to be faster than the step. One calculator jumped between all these structures, which is the likely cause of any warning on its trajectory's energy.", "known_errors": ["Against 15 barriers of small molecules on Ru, Rh, Ir and NiAl, derived from measurements (three are those of functionals that match molecular beams, one of them RPBE), the mean absolute error was 0.41 eV (46% of the mean size) in rev-vdW-DF2, 0.50 (55%) in r²SCAN+rVV10, 0.35 (39%) in optB88-vdW and 0.16 (18%) in RPBE. On average rev-vdW-DF2 put the 7 from the gas 0.56 eV (77%) too low, the 5 splittings on the surface 0.29 eV (31%) too low and the 3 recombinations 0.28 eV (22%) too high. In rev-vdW-DF2, 29 differences between them of over 0.2 eV (0.87 on average) were 58% off, and 86% had the right sign. So rev-vdW-DF2 missed our pass mark (0.2 eV and 25%, with differences under 50% off and 85% right in sign). RPBE met it. Trends between faces are barely tested. No measured case had a halogen, a precursor or a large ligand, or was on Mo or a silicide.", "A random 162 steps were searched again on PET-MAD alone, about three times as hard and from another seed. In rev-vdW-DF2 its top was over 0.1 eV lower (about 14% of a typical barrier) in 24, and that much higher in 11. Only 10 of the lower ones were converged saddles that lead to the products, and those were at most 0.5 eV lower.", "As a test of the program alone, VASP made r²SCAN+rVV10 single points on the same structures for 1099 steps of smaller fragments without spin. Its barriers differed from our DFT code's by a mean 0.004 eV (0.6% of their mean size), and by at most 0.03."], "outcome": "The top is a saddle that was converged on DFT's forces, with a negative curvature along its mode. DFT relaxations from its two sides gave the structures before and after it. Those could stop at 0.05 eV/Å, so either may be a shelf and no true minimum. It's the highest point of a path of several stages, not all of which DFT followed. The saddle's mode hardly changes the reacting I–Si distance, so it's mainly another motion, such as a turn, a slide or an approach to the slab. This stage only stretches the bond past its limit, and the step then ends over a later saddle, 0.26 eV lower in rev-vdW-DF2.", "top_above_the_reactants_eV": {"rev-vdW-DF2": 0.23, "r²SCAN+rVV10": 0.29, "optB88-vdW": 0.11, "RPBE": 0.09, "range": "0.20 eV, 111% of their mean size (0.18 eV without RPBE)"}, "rates": {"about": "By transition-state theory, at kT/h over the highest in free energy of the top and the two sides, with no tunnelling, diffusion or count of equivalent paths. Where two fragments meet, a constant is per site, and is to be multiplied by both coverages. The adsorbate's atoms vibrate harmonically on a rigid slab, with imaginary modes and those under 50 cm⁻¹ raised to that, which understates the entropy of what is loosely bound.", "°C": [200, 300, 400], "forward": {"rev-vdW-DF2_zero_point_change_to_the_top_eV": -0.01, "rev-vdW-DF2_prefactor_over_the_top_at_300_°C_per_s": "4.5e+12", "log10_rate_constant_per_s": {"rev-vdW-DF2": [10.4, 10.8, 11.1], "r²SCAN+rVV10": [9.7, 10.2, 10.6], "optB88-vdW": [11.7, 11.8, 12.0], "RPBE": [11.8, 12.0, 12.1], "range": [2.1, 1.8, 1.5], "range_without_RPBE": [2.0, 1.6, 1.4]}}, "backward": {"rev-vdW-DF2_zero_point_change_to_the_top_eV": -0.01, "rev-vdW-DF2_prefactor_over_the_top_at_300_°C_per_s": "1.9e+12", "log10_rate_constant_per_s": {"rev-vdW-DF2": [4.0, 5.4, 6.5], "r²SCAN+rVV10": [2.4, 4.2, 5.4], "optB88-vdW": [5.3, 6.5, 7.4], "RPBE": [3.6, 5.2, 6.2], "range": [2.9, 2.3, 2.0], "range_without_RPBE": [2.9, 2.3, 2.0]}}}, "in_rev-vdW-DF2": {"apart": {"SiI3*": "I to 1 Si and 1 Ti; Si to 1 Si and 1 Ti; I to 1 Si and 2 Ti", "I*": "I to 1 Si and 1 Ti", "SiI2*": "I to 1 Si and 1 Ti; Si to 1 Si and 1 Ti"}, "along_the_path": {"before": {"eV_against_the_top_on_the_structures_mesh": -0.01, "parting_I1–Si2_Å": 2.56, "bonded": "Si to 1 Si; I to 1 Si and 2 Ti; I to 1 Si"}, "top": {"eV_against_the_top_on_the_structures_mesh": 0.0, "parting_I1–Si2_Å": 2.61, "bonded": "Si to 1 Si; I to 1 Si and 2 Ti; I to 1 Si"}, "after": {"eV_against_the_top_on_the_structures_mesh": -0.28, "parting_I1–Si2_Å": 3.31, "bonded": "I to 1 Si and 1 Ti; Si to 1 Si; I to 1 Si and 2 Ti; I to 1 Si"}}, "at_the_top": {"bonds_to_the_slab_Å": {"Si2–Si(s)": [2.43], "I3–Si(s)": [2.78], "I3–Ti(s)": [2.91, 2.94], "I4–Si(s)": [2.76]}, "own_bonds_Å": {"I1–Si2": 2.61, "Si2–I4": 2.74}, "bader_charge_e": -0.61, "bader_charges_e": {"I1": -0.37, "Si2": 0.51, "I3": -0.41, "I4": -0.34}, "work_function_eV": {"clean": 4.95, "with_it": 4.88}, "d_band_centre_of_the_bonded_atoms_when_clean_eV": 1.01, "largest_move_of_a_slab_atom_Å": 1.07, "wavenumbers_cm-1": "15i 20 37 50 65 67 73 84 102 205 239 249", "structure_Å": "I1 0.00 0.00 2.46; Si2 1.41 -2.17 2.07; I3 4.35 -1.18 1.32; I4 -0.49 -4.05 2.68; Si(s) 1.14 -2.24 -0.35; Ti(s) 2.94 -0.18 -1.02; Ti(s) 5.58 -2.51 -1.00; Si(s) 6.03 0.74 0.22; Si(s) -1.01 -4.70 0.05"}}, "notes_on_the_results": {"doubts": ["SiI3* moves an atom of the slab by 1.19 Å, so it doesn't simply lie on the face as that was cut.", "The top moves an atom of the slab by 1.07 Å, so it doesn't simply lie on the face as that was cut."]}, "run_times": ["a search for a fragment's poses with the learned potential PET-MAD (94 atoms): 562 s on 16 vCPUs (AMD EPYC).", "a search for a step's saddles with the learned potential PET-MAD (94 atoms): 1,374 s on 16 vCPUs (Intel Xeon).", "rev-vdW-DF2 search for a saddle and its ends in our DFT code, with the learned potential PET-MAD choosing the steps, 4 runs (94 atoms): 396 to 2,076 s each on 16 vCPUs (AMD EPYC, Intel Xeon).", "rev-vdW-DF2 relaxation of a slab in our DFT code (90 atoms): 52 s on 16 vCPUs (Intel Xeon).", "rev-vdW-DF2 single point on a slab in our DFT code, with a search for lower electronic states, 3 runs (90 to 94 atoms): 31 to 671 s each on 16 vCPUs (AMD EPYC, Intel Xeon).", "r²SCAN+rVV10 single point on a slab in our DFT code, with a search for lower electronic states, 2 runs (90 to 94 atoms): 119 to 367 s each on 16 vCPUs (AMD EPYC, Intel Xeon).", "optB88-vdW single point on a slab in our DFT code, with a search for lower electronic states, 2 runs (90 to 94 atoms): 33 to 144 s each on 16 vCPUs (AMD EPYC, Intel Xeon).", "RPBE single point on a slab in our DFT code, with a search for lower electronic states, 2 runs (90 to 94 atoms): 44 to 113 s each on 16 vCPUs (AMD EPYC, Intel Xeon).", "searches for saddles and their ends with a learned potential, and not DFT (94 atoms): 20 s on one shared H100.", "rev-vdW-DF2 force constants of an adsorbate by finite differences in our DFT code (94 atoms): 487 s on 16 vCPUs (AMD EPYC)."]}